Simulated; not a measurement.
{"material": "amorphous Al₀.₅Ti₀.₅O₁.₅N₀.₁₇ on GaN", "family": "amorphous insulators on GaN and silicon carbide", "design": {"channel": "GaN", "host": "Al", "guest": "Ti", "share": 0.5, "nitrogen": 0.1}, "what": "one periodic stack of amorphous Al₀.₅Ti₀.₅O₁.₅N₀.₁₇ and GaN(0001), with two interfaces", "formula": "Al22Ga120Ti22H18N128O74", "method": "Quenched from the melt with the learned potential PET-MAD, and partly relaxed in r²SCAN with the channel's inner planes held. The barriers use this stack's line-up, HSE06 edges for the channel, and dielectric-dependent PBE0 edges for the vibrating glass. The channel is two mirrored halves, whose backs are capped with hydrogen and face each other across a gap.", "check_against_measurements": {"summary": "Barriers for holes were compared with 18 photoemission values from three groups, mostly of simple oxides on GaN. A change of insulator within one group's values was 0.63 eV off, against 1.03 eV for predicting no change, but among the metal oxides alone it was hardly better than predicting no change. Barriers for electrons failed the same check (1.6 eV off, no better than no change), and oxynitrides, the interface's own dipole and the other properties are unchecked.", "properties": {"barrier for holes": {"bar": "missed, with an error in a change of 0.63 eV, where 0.5 was allowed and predicting no change gives 1.03", "least_change_taken_as_resolved": "0.65 eV"}}, "failed": {"barrier for electrons": "an error in a change of 1.63 eV, against a bar of 0.50 and 1.60 for predicting no change"}}, "known_limit": "Against 12 measured cases on GaN and SiC, ten of this method's conduction edges were within about 0.8 eV, as often high as low. MgO's was about 3 eV too low, and that of an oxide of Al and Ti 1.5 eV too high. So a change in the barrier for electrons between insulators was no better than predicting none.", "caveats": ["By our own rule, a cell is partly crystallised if its cations' strongest Bragg peak is over half a perfect crystal's. Glassy ones have 0.15 to 0.4 of it, and some lie between.", "The hybrid's gaps of these glasses can miss those of real films by about 2 eV either way. Silica's is 9.9 eV against a measured 8.9 (Afanas'ev and Stesmans, 2000), and MgO's barriers on GaN are 2.3 eV for holes and 0.1 for electrons, against a measured 1.2 and 2.8 (Supardan and colleagues, 2019)."], "why_null": "On GaN, this method put the conduction edge about 3 eV too low for MgO, and 1.5 eV too high for an oxide of Al and Ti, so it gives no barrier for electrons for insulators like those.", "against_photoemission": "This very pair wasn't compared. In the check's Al₀.₆₄Ti₀.₃₆O₁.₆₈ on GaN, the insulator's conduction edge over the channel's valence edge is 1.55 eV above one group's measured value, and the barrier for holes is 0.66 eV above one group's measured value. Nitrogen moves the valence edge, and this design may miss by another amount.", "quench_ps": 13.8, "partly_crystallised": false, "strongest_bragg_peak_of_the_cations": 0.177, "barriers_ev": {"electrons": null, "holes": 0.589}, "r2scan_gap_at_one_k_point_ev": 1.822, "largest_force_left_ev_angstrom": 0.418, "structure_from_learned_potential": {"lattice_angstrom": [[9.567, 5.524, 0.0], [-9.567, 5.524, 0.0], [0.0, 0.0, 45.934]], "sites_fractional": [["Ga", 0.9957, 0.5035, 0.6102], ["Ga", 0.1604, 0.8312, 0.6094], ["Ga", 0.993, 0.0013, 0.611], ["Ga", 0.1625, 0.329, 0.6099], ["Ga", 0.3364, 0.6695, 0.6101], ["Ga", 0.3265, 0.1642, 0.6121], ["Ga", 0.4975, 0.4992, 0.6099], ["Ga", 0.6643, 0.8365, 0.6087], ["Ga", 0.4942, 0.9987, 0.6132], ["Ga", 0.6646, 0.3332, 0.6135], ["Ga", 0.8285, 0.6668, 0.6119], ["Ga", 0.8296, 0.1707, 0.6089], ["N", 0.1665, 0.6664, 0.5973], ["N", 0.3288, 0.9991, 0.5973], ["N", 0.1622, 0.1634, 0.5965], ["N", 0.3298, 0.4986, 0.5966], ["N", 0.4975, 0.8364, 0.5961], ["N", 0.4965, 0.3307, 0.5978], ["N", 0.6627, 0.6674, 0.5972], ["N", 0.831, 0.0038, 0.5957], ["N", 0.6592, 0.1649, 0.5974], ["N", 0.8275, 0.4993, 0.5964], ["N", 0.9957, 0.8361, 0.5969], ["N", 0.9993, 0.3372, 0.597], ["Ga", 0.1668, 0.6664, 0.5543], ["Ga", 0.3334, 0.0003, 0.5547], ["Ga", 0.1665, 0.1658, 0.5542], ["Ga", 0.3331, 0.4998, 0.5542], ["Ga", 0.4996, 0.8344, 0.5541], ["Ga", 0.5, 0.3324, 0.5549], ["Ga", 0.6666, 0.6665, 0.5544], ["Ga", 0.8337, 0.0007, 0.5537], ["Ga", 0.6647, 0.1664, 0.5548], ["Ga", 0.8318, 0.4995, 0.5545], ["Ga", 0.9992, 0.8339, 0.5544], ["Ga", 0.0003, 0.3342, 0.5542], ["N", 0.0, 0.5, 0.5404], ["N", 0.1667, 0.8333, 0.5404], ["N", 0.0, 0.0, 0.5404], ["N", 0.1667, 0.3333, 0.5404], ["N", 0.3333, 0.6667, 0.5404], ["N", 0.3333, 0.1667, 0.5404], ["N", 0.5, 0.5, 0.5404], ["N", 0.6667, 0.8333, 0.5404], ["N", 0.5, 0.0, 0.5404], ["N", 0.6667, 0.3333, 0.5404], ["N", 0.8333, 0.6667, 0.5404], ["N", 0.8333, 0.1667, 0.5404], ["Ga", 0.0, 0.5, 0.4977], ["Ga", 0.1667, 0.8333, 0.4977], ["Ga", 0.0, 0.0, 0.4977], ["Ga", 0.1667, 0.3333, 0.4977], ["Ga", 0.3333, 0.6667, 0.4977], ["Ga", 0.3333, 0.1667, 0.4977], ["Ga", 0.5, 0.5, 0.4977], ["Ga", 0.6667, 0.8333, 0.4977], ["Ga", 0.5, 0.0, 0.4977], ["Ga", 0.6667, 0.3333, 0.4977], ["Ga", 0.8333, 0.6667, 0.4977], ["Ga", 0.8333, 0.1667, 0.4977], ["N", 0.1667, 0.6667, 0.4838], ["N", 0.3333, 1.0, 0.4838], ["N", 0.1667, 0.1667, 0.4838], ["N", 0.3333, 0.5, 0.4838], ["N", 0.5, 0.8333, 0.4838], ["N", 0.5, 0.3333, 0.4838], ["N", 0.6667, 0.6667, 0.4838], ["N", 0.8333, 1.0, 0.4838], ["N", 0.6667, 0.1667, 0.4838], ["N", 0.8333, 0.5, 0.4838], ["N", 0.0, 0.8333, 0.4838], ["N", 1.0, 0.3333, 0.4838], ["Ga", 0.1667, 0.6667, 0.4412], ["Ga", 0.3333, 1.0, 0.4412], ["Ga", 0.1667, 0.1667, 0.4412], ["Ga", 0.3333, 0.5, 0.4412], ["Ga", 0.5, 0.8333, 0.4412], ["Ga", 0.5, 0.3333, 0.4412], ["Ga", 0.6667, 0.6667, 0.4412], ["Ga", 0.8333, 1.0, 0.4412], ["Ga", 0.6667, 0.1667, 0.4412], ["Ga", 0.8333, 0.5, 0.4412], ["Ga", 0.0, 0.8333, 0.4412], ["Ga", 1.0, 0.3333, 0.4412], ["N", 0.0, 0.5, 0.4273], ["N", 0.1667, 0.8333, 0.4273], ["N", 0.0, 0.0, 0.4273], ["N", 0.1667, 0.3333, 0.4273], ["N", 0.3333, 0.6667, 0.4273], ["N", 0.3333, 0.1667, 0.4273], ["N", 0.5, 0.5, 0.4273], ["N", 0.6667, 0.8333, 0.4273], ["N", 0.5, 0.0, 0.4273], ["N", 0.6667, 0.3333, 0.4273], ["N", 0.8333, 0.6667, 0.4273], ["N", 0.8333, 0.1667, 0.4273], ["Ga", 0.0, 0.5, 0.3847], ["Ga", 0.1667, 0.8333, 0.3847], ["Ga", 0.0, 0.0, 0.3847], ["Ga", 0.1667, 0.3333, 0.3847], ["Ga", 0.3333, 0.6667, 0.3847], ["Ga", 0.3333, 0.1667, 0.3847], ["Ga", 0.5, 0.5, 0.3847], ["Ga", 0.6667, 0.8333, 0.3847], ["Ga", 0.5, 0.0, 0.3847], ["Ga", 0.6667, 0.3333, 0.3847], ["Ga", 0.8333, 0.6667, 0.3847], ["Ga", 0.8333, 0.1667, 0.3847], ["N", 0.1667, 0.6667, 0.3707], ["N", 0.3333, 1.0, 0.3707], ["N", 0.1667, 0.1667, 0.3707], ["N", 0.3333, 0.5, 0.3707], ["N", 0.5, 0.8333, 0.3707], ["N", 0.5, 0.3333, 0.3707], ["N", 0.6667, 0.6667, 0.3707], ["N", 0.8333, 1.0, 0.3707], ["N", 0.6667, 0.1667, 0.3707], ["N", 0.8333, 0.5, 0.3707], ["N", 0.0, 0.8333, 0.3707], ["N", 1.0, 0.3333, 0.3707], ["H", 0.3333, 1.0, 0.3485], ["H", 0.1667, 0.1667, 0.3485], ["H", 0.3333, 0.5, 0.3485], ["H", 0.5, 0.8333, 0.3485], ["H", 0.6667, 0.6667, 0.3485], ["H", 0.6667, 0.1667, 0.3485], ["H", 0.8333, 0.5, 0.3485], ["H", 0.0, 0.8333, 0.3485], ["H", 1.0, 0.3333, 0.3485], ["Ga", 0.0026, 0.4985, 0.9999], ["Ga", 0.1602, 0.8284, 0.9985], ["Ga", 0.0031, 0.9999, 0.0006], ["Ga", 0.1696, 0.3339, 0.0004], ["Ga", 0.3339, 0.6656, 0.9999], ["Ga", 0.3381, 0.1662, 0.9998], ["Ga", 0.4988, 0.5013, 0.0005], ["Ga", 0.6645, 0.8299, 0.9986], ["Ga", 0.5029, 0.997, 0.0006], ["Ga", 0.6684, 0.3286, 0.9998], ["Ga", 0.8305, 0.6683, 0.0011], ["Ga", 0.8384, 0.1671, 0.0028], ["N", 0.1674, 0.667, 0.0132], ["N", 0.3326, 0.9958, 0.0121], ["N", 0.1706, 0.1656, 0.0141], ["N", 0.3332, 0.5004, 0.0148], ["N", 0.5001, 0.8307, 0.0143], ["N", 0.503, 0.3341, 0.0132], ["N", 0.6636, 0.6658, 0.015], ["N", 0.8333, 0.9954, 0.0132], ["N", 0.6678, 0.1636, 0.0149], ["N", 0.8339, 0.4994, 0.0124], ["N", 0.9993, 0.8329, 0.0149], ["N", 0.0038, 0.3343, 0.0154], ["Ga", 0.1671, 0.667, 0.0561], ["Ga", 0.3328, 0.999, 0.0558], ["Ga", 0.1673, 0.1668, 0.0565], ["Ga", 0.3334, 0.5003, 0.0567], ["Ga", 0.5003, 0.8326, 0.0565], ["Ga", 0.5005, 0.3338, 0.0562], ["Ga", 0.666, 0.6669, 0.0568], ["Ga", 0.833, 0.9983, 0.0563], ["Ga", 0.6666, 0.1662, 0.057], ["Ga", 0.8335, 0.4999, 0.056], ["Ga", 0.0003, 0.8335, 0.0568], ["Ga", 0.0012, 0.334, 0.0571], ["N", 0.0, 0.5, 0.0705], ["N", 0.1667, 0.8333, 0.0705], ["N", 0.0, 0.0, 0.0705], ["N", 0.1667, 0.3333, 0.0705], ["N", 0.3333, 0.6667, 0.0705], ["N", 0.3333, 0.1667, 0.0705], ["N", 0.5, 0.5, 0.0705], ["N", 0.6667, 0.8333, 0.0705], ["N", 0.5, 0.0, 0.0705], ["N", 0.6667, 0.3333, 0.0705], ["N", 0.8333, 0.6667, 0.0705], ["N", 0.8333, 0.1667, 0.0705], ["Ga", 0.0, 0.5, 0.1131], ["Ga", 0.1667, 0.8333, 0.1131], ["Ga", 0.0, 0.0, 0.1131], ["Ga", 0.1667, 0.3333, 0.1131], ["Ga", 0.3333, 0.6667, 0.1131], ["Ga", 0.3333, 0.1667, 0.1131], ["Ga", 0.5, 0.5, 0.1131], ["Ga", 0.6667, 0.8333, 0.1131], ["Ga", 0.5, 0.0, 0.1131], ["Ga", 0.6667, 0.3333, 0.1131], ["Ga", 0.8333, 0.6667, 0.1131], ["Ga", 0.8333, 0.1667, 0.1131], ["N", 0.1667, 0.6667, 0.127], ["N", 0.3333, 1.0, 0.127], ["N", 0.1667, 0.1667, 0.127], ["N", 0.3333, 0.5, 0.127], ["N", 0.5, 0.8333, 0.127], ["N", 0.5, 0.3333, 0.127], ["N", 0.6667, 0.6667, 0.127], ["N", 0.8333, 1.0, 0.127], ["N", 0.6667, 0.1667, 0.127], ["N", 0.8333, 0.5, 0.127], ["N", 0.0, 0.8333, 0.127], ["N", 1.0, 0.3333, 0.127], ["Ga", 0.1667, 0.6667, 0.1696], ["Ga", 0.3333, 1.0, 0.1696], ["Ga", 0.1667, 0.1667, 0.1696], ["Ga", 0.3333, 0.5, 0.1696], ["Ga", 0.5, 0.8333, 0.1696], ["Ga", 0.5, 0.3333, 0.1696], ["Ga", 0.6667, 0.6667, 0.1696], ["Ga", 0.8333, 1.0, 0.1696], ["Ga", 0.6667, 0.1667, 0.1696], ["Ga", 0.8333, 0.5, 0.1696], ["Ga", 0.0, 0.8333, 0.1696], ["Ga", 1.0, 0.3333, 0.1696], ["N", 0.0, 0.5, 0.1836], ["N", 0.1667, 0.8333, 0.1836], ["N", 0.0, 0.0, 0.1836], ["N", 0.1667, 0.3333, 0.1836], ["N", 0.3333, 0.6667, 0.1836], ["N", 0.3333, 0.1667, 0.1836], ["N", 0.5, 0.5, 0.1836], ["N", 0.6667, 0.8333, 0.1836], ["N", 0.5, 0.0, 0.1836], ["N", 0.6667, 0.3333, 0.1836], ["N", 0.8333, 0.6667, 0.1836], ["N", 0.8333, 0.1667, 0.1836], ["Ga", 0.0, 0.5, 0.2262], ["Ga", 0.1667, 0.8333, 0.2262], ["Ga", 0.0, 0.0, 0.2262], ["Ga", 0.1667, 0.3333, 0.2262], ["Ga", 0.3333, 0.6667, 0.2262], ["Ga", 0.3333, 0.1667, 0.2262], ["Ga", 0.5, 0.5, 0.2262], ["Ga", 0.6667, 0.8333, 0.2262], ["Ga", 0.5, 0.0, 0.2262], ["Ga", 0.6667, 0.3333, 0.2262], ["Ga", 0.8333, 0.6667, 0.2262], ["Ga", 0.8333, 0.1667, 0.2262], ["N", 0.1667, 0.6667, 0.2401], ["N", 0.3333, 1.0, 0.2401], ["N", 0.1667, 0.1667, 0.2401], ["N", 0.3333, 0.5, 0.2401], ["N", 0.5, 0.8333, 0.2401], ["N", 0.5, 0.3333, 0.2401], ["N", 0.6667, 0.6667, 0.2401], ["N", 0.8333, 1.0, 0.2401], ["N", 0.6667, 0.1667, 0.2401], ["N", 0.8333, 0.5, 0.2401], ["N", 0.0, 0.8333, 0.2401], ["N", 1.0, 0.3333, 0.2401], ["H", 0.3333, 1.0, 0.2623], ["H", 0.1667, 0.1667, 0.2623], ["H", 0.3333, 0.5, 0.2623], ["H", 0.5, 0.8333, 0.2623], ["H", 0.6667, 0.6667, 0.2623], ["H", 0.6667, 0.1667, 0.2623], ["H", 0.8333, 0.5, 0.2623], ["H", 0.0, 0.8333, 0.2623], ["H", 1.0, 0.3333, 0.2623], ["Al", 0.6489, 0.6664, 0.9414], ["Al", 0.188, 0.5604, 0.8383], ["O", 0.095, 0.1338, 0.8594], ["O", 0.6521, 0.443, 0.8643], ["O", 0.068, 0.9139, 0.9069], ["O", 0.629, 0.0756, 0.75], ["N", 0.4606, 0.9761, 0.8566], ["O", 0.5368, 0.2381, 0.8229], ["O", 0.1039, 0.803, 0.9599], ["O", 0.818, 0.0081, 0.8415], ["Al", 0.5079, 0.2541, 0.9366], ["Ti", 0.9854, 0.8366, 0.9401], ["O", 0.7584, 0.2718, 0.7981], ["Ti", 0.7068, 0.1579, 0.9369], ["O", 0.2119, 0.1679, 0.8051], ["O", 0.1893, 0.8156, 0.7576], ["Ti", 0.4908, 0.8325, 0.9366], ["O", 0.347, 0.6667, 0.9591], ["O", 0.9376, 0.3667, 0.6975], ["O", 0.7731, 0.7022, 0.9121], ["O", 0.9711, 0.3232, 0.7524], ["Al", 0.0739, 0.1347, 0.7387], ["O", 0.0387, 0.0145, 0.9596], ["N", 0.637, 0.7069, 0.8594], ["O", 0.8938, 0.0339, 0.7468], ["O", 0.0742, 0.2042, 0.7033], ["O", 0.2173, 0.9363, 0.8605], ["Ti", 0.4967, 0.3231, 0.6669], ["O", 0.3568, 0.8226, 0.9086], ["O", 0.6495, 0.9855, 0.9125], ["O", 0.6463, 0.2796, 0.9605], ["Al", 0.2133, 0.6723, 0.7688], ["O", 0.1446, 0.8103, 0.6506], ["O", 0.285, 0.919, 0.7057], ["O", 0.8849, 0.7621, 0.8495], ["O", 0.4551, 0.327, 0.7032], ["O", 0.3492, 0.6744, 0.8573], ["Al", 0.3386, 0.5117, 0.9411], ["O", 0.1896, 0.5671, 0.7378], ["N", 0.5721, 0.1712, 0.9088], ["Ti", 0.5176, 0.8496, 0.6715], ["Ti", 0.2928, 0.9706, 0.6691], ["O", 0.3455, 0.1769, 0.9582], ["O", 0.1197, 0.6635, 0.8554], ["O", 0.9217, 0.7908, 0.748], ["O", 0.1865, 0.3261, 0.6499], ["Ti", 0.7758, 0.8289, 0.8315], ["O", 0.1095, 0.9904, 0.6916], ["O", 0.7021, 0.5231, 0.7267], ["Al", 0.1889, 0.1773, 0.9461], ["O", 0.3966, 0.7318, 0.7713], ["O", 0.1274, 0.3937, 0.8522], ["O", 0.8333, 0.1895, 0.6497], ["Ti", 0.1905, 0.3281, 0.8798], ["O", 0.3826, 0.4413, 0.8717], ["O", 0.8592, 0.1867, 0.963], ["Ti", 0.7503, 0.6456, 0.8743], ["O", 0.8627, 0.2709, 0.9145], ["Ti", 0.5181, 0.6714, 0.7756], ["Al", 0.7875, 0.1356, 0.8231], ["Al", 0.1733, 0.0533, 0.8818], ["O", 0.678, 0.8802, 0.6479], ["O", 0.4628, 0.3236, 0.7647], ["Al", 0.3264, 0.489, 0.6627], ["O", 0.6948, 0.7391, 0.7967], ["O", 0.6274, 0.0112, 0.8057], ["N", 0.184, 0.3346, 0.9595], ["Al", 0.832, 0.8649, 0.7667], ["O", 0.4671, 0.5568, 0.7415], ["O", 0.1918, 0.2991, 0.7544], ["Ti", 0.5788, 0.1088, 0.7843], ["Ti", 0.1884, 0.9455, 0.782], ["O", 0.4023, 0.5076, 0.798], ["O", 0.4745, 0.4731, 0.651], ["O", 0.8107, 0.7041, 0.9628], ["N", 0.1164, 0.572, 0.8019], ["O", 0.526, 0.9825, 0.9604], ["Ti", 0.2949, 0.8164, 0.8723], ["Al", 0.3573, 0.6122, 0.7237], ["O", 0.9933, 0.6916, 0.7044], ["Ti", 0.0754, 0.3794, 0.7188], ["Al", 0.8715, 0.6206, 0.7354], ["Al", 0.8367, 0.3417, 0.6659], ["O", 0.1514, 0.0315, 0.749], ["O", 0.2704, 0.4793, 0.6979], ["Al", 0.7175, 0.9908, 0.7345], ["O", 0.1932, 0.1885, 0.9084], ["N", 0.314, 0.1543, 0.6546], ["Al", 0.0263, 0.6612, 0.8234], ["O", 0.9699, 0.51, 0.6506], ["O", 0.1846, 0.4337, 0.9115], ["Ti", 0.6145, 0.0808, 0.8821], ["O", 0.9784, 0.0468, 0.6506], ["O", 0.361, 0.1847, 0.8682], ["N", 0.4516, 0.9602, 0.6542], ["O", 0.9355, 0.951, 0.8001], ["Ti", 0.1119, 0.8835, 0.7205], ["O", 0.0845, 0.8254, 0.8084], ["O", 0.9626, 0.2258, 0.8091], ["O", 0.663, 0.8269, 0.7513], ["Ti", 0.3812, 0.0702, 0.839], ["Al", 0.5304, 0.4333, 0.7339], ["Ti", 0.0321, 0.1163, 0.8205], ["Al", 0.1393, 0.1535, 0.6712], ["Ti", 0.7123, 0.3524, 0.836], ["O", 0.0147, 0.4793, 0.96], ["Al", 0.8199, 0.0333, 0.665], ["O", 0.6392, 0.8123, 0.9578], ["O", 0.4505, 0.77, 0.7053], ["O", 0.3695, 0.0175, 0.7968], ["Ti", 0.322, 0.3308, 0.782], ["Ti", 0.9416, 0.412, 0.7819], ["O", 0.7136, 0.9934, 0.696], ["Al", 0.9807, 0.669, 0.6659], ["O", 0.48, 0.648, 0.9149], ["O", 0.8582, 0.5134, 0.8234], ["N", 0.6654, 0.3285, 0.6554], ["O", 0.5082, 0.3853, 0.9168], ["Al", 0.48, 0.3535, 0.8803], ["O", 0.7472, 0.2173, 0.8537], ["O", 0.4972, 0.5267, 0.9607], ["O", 0.848, 0.684, 0.6505], ["Al", 0.4637, 0.6305, 0.8755], ["O", 0.9172, 0.5303, 0.7609], ["O", 0.3801, 0.6626, 0.6496], ["Ti", 0.0165, 0.3464, 0.9401]]}, "structure_after_r2scan": {"lattice_angstrom": [[9.567, 5.524, 0.0], [-9.567, 5.524, 0.0], [0.0, 0.0, 45.934]], "sites_fractional": [["Ga", 0.9956, 0.501, 0.6103], ["Ga", 0.1606, 0.8297, 0.6093], ["Ga", 0.9941, 0.0009, 0.6111], ["Ga", 0.163, 0.3279, 0.6105], ["Ga", 0.3365, 0.667, 0.6104], ["Ga", 0.3264, 0.1622, 0.6121], ["Ga", 0.4974, 0.4975, 0.6102], ["Ga", 0.6645, 0.8346, 0.6086], ["Ga", 0.4945, 0.9965, 0.6131], ["Ga", 0.6647, 0.3316, 0.6133], ["Ga", 0.8296, 0.6654, 0.612], ["Ga", 0.8295, 0.1688, 0.609], ["N", 0.1666, 0.6646, 0.5974], ["N", 0.3291, 0.9974, 0.5973], ["N", 0.1625, 0.1629, 0.5966], ["N", 0.3301, 0.4968, 0.5966], ["N", 0.4975, 0.8341, 0.5961], ["N", 0.4966, 0.3296, 0.5977], ["N", 0.6631, 0.6655, 0.5974], ["N", 0.8316, 0.0025, 0.5958], ["N", 0.6597, 0.1633, 0.5973], ["N", 0.8284, 0.4981, 0.5964], ["N", 0.9963, 0.8355, 0.597], ["N", 0.9996, 0.3353, 0.5971], ["Ga", 0.1668, 0.6662, 0.5544], ["Ga", 0.3335, 0.0002, 0.5548], ["Ga", 0.1665, 0.1659, 0.5544], ["Ga", 0.333, 0.4996, 0.5543], ["Ga", 0.4995, 0.8342, 0.5541], ["Ga", 0.5, 0.3323, 0.555], ["Ga", 0.6666, 0.6662, 0.5545], ["Ga", 0.8338, 0.0007, 0.5538], ["Ga", 0.6647, 0.1662, 0.5548], ["Ga", 0.8319, 0.4994, 0.5546], ["Ga", 0.9992, 0.8339, 0.5545], ["Ga", 0.0005, 0.3341, 0.5543], ["N", 0.0, 0.5, 0.5404], ["N", 0.1667, 0.8333, 0.5404], ["N", 0.0, 0.0, 0.5404], ["N", 0.1667, 0.3333, 0.5404], ["N", 0.3333, 0.6667, 0.5404], ["N", 0.3333, 0.1667, 0.5404], ["N", 0.5, 0.5, 0.5404], ["N", 0.6667, 0.8333, 0.5404], ["N", 0.5, 0.0, 0.5404], ["N", 0.6667, 0.3333, 0.5404], ["N", 0.8333, 0.6667, 0.5404], ["N", 0.8333, 0.1667, 0.5404], ["Ga", 0.0, 0.5, 0.4977], ["Ga", 0.1667, 0.8333, 0.4977], ["Ga", 0.0, 0.0, 0.4977], ["Ga", 0.1667, 0.3333, 0.4977], ["Ga", 0.3333, 0.6667, 0.4977], ["Ga", 0.3333, 0.1667, 0.4977], ["Ga", 0.5, 0.5, 0.4977], ["Ga", 0.6667, 0.8333, 0.4977], ["Ga", 0.5, 0.0, 0.4977], ["Ga", 0.6667, 0.3333, 0.4977], ["Ga", 0.8333, 0.6667, 0.4977], ["Ga", 0.8333, 0.1667, 0.4977], ["N", 0.1667, 0.6667, 0.4838], ["N", 0.3333, 1.0, 0.4838], ["N", 0.1667, 0.1667, 0.4838], ["N", 0.3333, 0.5, 0.4838], ["N", 0.5, 0.8333, 0.4838], ["N", 0.5, 0.3333, 0.4838], ["N", 0.6667, 0.6667, 0.4838], ["N", 0.8333, 1.0, 0.4838], ["N", 0.6667, 0.1667, 0.4838], ["N", 0.8333, 0.5, 0.4838], ["N", 0.0, 0.8333, 0.4838], ["N", 1.0, 0.3333, 0.4838], ["Ga", 0.1667, 0.6667, 0.4412], ["Ga", 0.3333, 1.0, 0.4412], ["Ga", 0.1667, 0.1667, 0.4412], ["Ga", 0.3333, 0.5, 0.4412], ["Ga", 0.5, 0.8333, 0.4412], ["Ga", 0.5, 0.3333, 0.4412], ["Ga", 0.6667, 0.6667, 0.4412], ["Ga", 0.8333, 1.0, 0.4412], ["Ga", 0.6667, 0.1667, 0.4412], ["Ga", 0.8333, 0.5, 0.4412], ["Ga", 0.0, 0.8333, 0.4412], ["Ga", 1.0, 0.3333, 0.4412], ["N", 0.0, 0.5, 0.4273], ["N", 0.1667, 0.8333, 0.4273], ["N", 0.0, 0.0, 0.4273], ["N", 0.1667, 0.3333, 0.4273], ["N", 0.3333, 0.6667, 0.4273], ["N", 0.3333, 0.1667, 0.4273], ["N", 0.5, 0.5, 0.4273], ["N", 0.6667, 0.8333, 0.4273], ["N", 0.5, 0.0, 0.4273], ["N", 0.6667, 0.3333, 0.4273], ["N", 0.8333, 0.6667, 0.4273], ["N", 0.8333, 0.1667, 0.4273], ["Ga", 0.0, 0.5, 0.3847], ["Ga", 0.1667, 0.8333, 0.3847], ["Ga", 0.0, 0.0, 0.3847], ["Ga", 0.1667, 0.3333, 0.3847], ["Ga", 0.3333, 0.6667, 0.3847], ["Ga", 0.3333, 0.1667, 0.3847], ["Ga", 0.5, 0.5, 0.3847], ["Ga", 0.6667, 0.8333, 0.3847], ["Ga", 0.5, 0.0, 0.3847], ["Ga", 0.6667, 0.3333, 0.3847], ["Ga", 0.8333, 0.6667, 0.3847], ["Ga", 0.8333, 0.1667, 0.3847], ["N", 0.1667, 0.6667, 0.3707], ["N", 0.3333, 1.0, 0.3707], ["N", 0.1667, 0.1667, 0.3707], ["N", 0.3333, 0.5, 0.3707], ["N", 0.5, 0.8333, 0.3707], ["N", 0.5, 0.3333, 0.3707], ["N", 0.6667, 0.6667, 0.3707], ["N", 0.8333, 1.0, 0.3707], ["N", 0.6667, 0.1667, 0.3707], ["N", 0.8333, 0.5, 0.3707], ["N", 0.0, 0.8333, 0.3707], ["N", 1.0, 0.3333, 0.3707], ["H", 0.3333, 1.0, 0.3485], ["H", 0.1667, 0.1667, 0.3485], ["H", 0.3333, 0.5, 0.3485], ["H", 0.5, 0.8333, 0.3485], ["H", 0.6667, 0.6667, 0.3485], ["H", 0.6667, 0.1667, 0.3485], ["H", 0.8333, 0.5, 0.3485], ["H", 0.0, 0.8333, 0.3485], ["H", 1.0, 0.3333, 0.3485], ["Ga", 0.0065, 0.5024, 0.0002], ["Ga", 0.1642, 0.8319, 0.9987], ["Ga", 0.0065, 0.0032, 0.0006], ["Ga", 0.1729, 0.3373, 0.0005], ["Ga", 0.338, 0.6699, 0.9991], ["Ga", 0.341, 0.169, 0.9999], ["Ga", 0.5022, 0.5045, 0.0003], ["Ga", 0.6684, 0.8329, 0.9986], ["Ga", 0.5052, 0.9992, 0.0005], ["Ga", 0.6713, 0.3313, 0.9993], ["Ga", 0.8339, 0.6714, 0.001], ["Ga", 0.8418, 0.171, 0.0017], ["N", 0.1717, 0.6706, 0.0133], ["N", 0.3357, 0.9989, 0.0124], ["N", 0.1738, 0.1686, 0.0142], ["N", 0.337, 0.5046, 0.0146], ["N", 0.504, 0.8334, 0.0142], ["N", 0.5062, 0.337, 0.0131], ["N", 0.6672, 0.6689, 0.0149], ["N", 0.8366, 0.9995, 0.0129], ["N", 0.6709, 0.1663, 0.0143], ["N", 0.8368, 0.5021, 0.0123], ["N", 0.0026, 0.8359, 0.0148], ["N", 0.0063, 0.3371, 0.0153], ["Ga", 0.1679, 0.6675, 0.056], ["Ga", 0.3332, 0.9994, 0.0559], ["Ga", 0.1677, 0.1671, 0.0565], ["Ga", 0.3338, 0.5009, 0.0565], ["Ga", 0.5005, 0.8328, 0.0564], ["Ga", 0.501, 0.3343, 0.0561], ["Ga", 0.6663, 0.6672, 0.0567], ["Ga", 0.8333, 0.9991, 0.0561], ["Ga", 0.667, 0.1665, 0.0566], ["Ga", 0.8337, 0.5002, 0.0559], ["Ga", 0.0005, 0.8338, 0.0567], ["Ga", 0.0012, 0.3341, 0.057], ["N", 0.0, 0.5, 0.0705], ["N", 0.1667, 0.8333, 0.0705], ["N", 0.0, 0.0, 0.0705], ["N", 0.1667, 0.3333, 0.0705], ["N", 0.3333, 0.6667, 0.0705], ["N", 0.3333, 0.1667, 0.0705], ["N", 0.5, 0.5, 0.0705], ["N", 0.6667, 0.8333, 0.0705], ["N", 0.5, 0.0, 0.0705], ["N", 0.6667, 0.3333, 0.0705], ["N", 0.8333, 0.6667, 0.0705], ["N", 0.8333, 0.1667, 0.0705], ["Ga", 0.0, 0.5, 0.1131], ["Ga", 0.1667, 0.8333, 0.1131], ["Ga", 0.0, 0.0, 0.1131], ["Ga", 0.1667, 0.3333, 0.1131], ["Ga", 0.3333, 0.6667, 0.1131], ["Ga", 0.3333, 0.1667, 0.1131], ["Ga", 0.5, 0.5, 0.1131], ["Ga", 0.6667, 0.8333, 0.1131], ["Ga", 0.5, 0.0, 0.1131], ["Ga", 0.6667, 0.3333, 0.1131], ["Ga", 0.8333, 0.6667, 0.1131], ["Ga", 0.8333, 0.1667, 0.1131], ["N", 0.1667, 0.6667, 0.127], ["N", 0.3333, 1.0, 0.127], ["N", 0.1667, 0.1667, 0.127], ["N", 0.3333, 0.5, 0.127], ["N", 0.5, 0.8333, 0.127], ["N", 0.5, 0.3333, 0.127], ["N", 0.6667, 0.6667, 0.127], ["N", 0.8333, 1.0, 0.127], ["N", 0.6667, 0.1667, 0.127], ["N", 0.8333, 0.5, 0.127], ["N", 0.0, 0.8333, 0.127], ["N", 1.0, 0.3333, 0.127], ["Ga", 0.1667, 0.6667, 0.1696], ["Ga", 0.3333, 1.0, 0.1696], ["Ga", 0.1667, 0.1667, 0.1696], ["Ga", 0.3333, 0.5, 0.1696], ["Ga", 0.5, 0.8333, 0.1696], ["Ga", 0.5, 0.3333, 0.1696], ["Ga", 0.6667, 0.6667, 0.1696], ["Ga", 0.8333, 1.0, 0.1696], ["Ga", 0.6667, 0.1667, 0.1696], ["Ga", 0.8333, 0.5, 0.1696], ["Ga", 0.0, 0.8333, 0.1696], ["Ga", 1.0, 0.3333, 0.1696], ["N", 0.0, 0.5, 0.1836], ["N", 0.1667, 0.8333, 0.1836], ["N", 0.0, 0.0, 0.1836], ["N", 0.1667, 0.3333, 0.1836], ["N", 0.3333, 0.6667, 0.1836], ["N", 0.3333, 0.1667, 0.1836], ["N", 0.5, 0.5, 0.1836], ["N", 0.6667, 0.8333, 0.1836], ["N", 0.5, 0.0, 0.1836], ["N", 0.6667, 0.3333, 0.1836], ["N", 0.8333, 0.6667, 0.1836], ["N", 0.8333, 0.1667, 0.1836], ["Ga", 0.0, 0.5, 0.2262], ["Ga", 0.1667, 0.8333, 0.2262], ["Ga", 0.0, 0.0, 0.2262], ["Ga", 0.1667, 0.3333, 0.2262], ["Ga", 0.3333, 0.6667, 0.2262], ["Ga", 0.3333, 0.1667, 0.2262], ["Ga", 0.5, 0.5, 0.2262], ["Ga", 0.6667, 0.8333, 0.2262], ["Ga", 0.5, 0.0, 0.2262], ["Ga", 0.6667, 0.3333, 0.2262], ["Ga", 0.8333, 0.6667, 0.2262], ["Ga", 0.8333, 0.1667, 0.2262], ["N", 0.1667, 0.6667, 0.2401], ["N", 0.3333, 1.0, 0.2401], ["N", 0.1667, 0.1667, 0.2401], ["N", 0.3333, 0.5, 0.2401], ["N", 0.5, 0.8333, 0.2401], ["N", 0.5, 0.3333, 0.2401], ["N", 0.6667, 0.6667, 0.2401], ["N", 0.8333, 1.0, 0.2401], ["N", 0.6667, 0.1667, 0.2401], ["N", 0.8333, 0.5, 0.2401], ["N", 0.0, 0.8333, 0.2401], ["N", 1.0, 0.3333, 0.2401], ["H", 0.3333, 1.0, 0.2623], ["H", 0.1667, 0.1667, 0.2623], ["H", 0.3333, 0.5, 0.2623], ["H", 0.5, 0.8333, 0.2623], ["H", 0.6667, 0.6667, 0.2623], ["H", 0.6667, 0.1667, 0.2623], ["H", 0.8333, 0.5, 0.2623], ["H", 0.0, 0.8333, 0.2623], ["H", 1.0, 0.3333, 0.2623], ["Al", 0.6556, 0.6715, 0.9409], ["Al", 0.1853, 0.5626, 0.8384], ["O", 0.1044, 0.1408, 0.8595], ["O", 0.6609, 0.4391, 0.8656], ["O", 0.0701, 0.9184, 0.907], ["O", 0.6391, 0.0678, 0.7501], ["N", 0.4539, 0.9753, 0.8517], ["O", 0.5414, 0.2433, 0.8249], ["O", 0.1153, 0.8123, 0.9596], ["O", 0.8313, 0.9947, 0.8418], ["Al", 0.5117, 0.2575, 0.9366], ["Ti", 0.993, 0.8422, 0.9406], ["O", 0.7649, 0.2589, 0.8008], ["Ti", 0.7291, 0.1821, 0.9338], ["O", 0.2286, 0.1449, 0.8076], ["O", 0.1965, 0.8116, 0.7569], ["Ti", 0.5069, 0.8449, 0.9368], ["O", 0.3566, 0.676, 0.9582], ["O", 0.9296, 0.3593, 0.6985], ["O", 0.7759, 0.6987, 0.9117], ["O", 0.9831, 0.3232, 0.7538], ["Al", 0.0813, 0.1328, 0.7401], ["O", 0.044, 0.0202, 0.9599], ["N", 0.6442, 0.6991, 0.8584], ["O", 0.9005, 0.0279, 0.7473], ["O", 0.0843, 0.2053, 0.705], ["O", 0.2165, 0.9401, 0.8612], ["Ti", 0.4965, 0.3182, 0.6668], ["O", 0.4031, 0.8575, 0.904], ["O", 0.6751, 0.0064, 0.9139], ["O", 0.6551, 0.2901, 0.9596], ["Al", 0.2121, 0.6634, 0.7674], ["O", 0.1454, 0.8081, 0.6503], ["O", 0.2875, 0.9147, 0.7053], ["O", 0.8932, 0.7412, 0.8473], ["O", 0.4526, 0.315, 0.7032], ["O", 0.3517, 0.6751, 0.857], ["Al", 0.3479, 0.5201, 0.9405], ["O", 0.1834, 0.5664, 0.7348], ["N", 0.5703, 0.1701, 0.9089], ["Ti", 0.5184, 0.8444, 0.6715], ["Ti", 0.2945, 0.9669, 0.669], ["O", 0.3495, 0.1816, 0.9584], ["O", 0.1224, 0.6685, 0.8554], ["O", 0.9243, 0.7825, 0.7468], ["O", 0.1874, 0.3252, 0.6505], ["Ti", 0.782, 0.8172, 0.8297], ["O", 0.1107, 0.9865, 0.6921], ["O", 0.7069, 0.5084, 0.7262], ["Al", 0.1933, 0.1832, 0.9464], ["O", 0.3942, 0.7071, 0.7656], ["O", 0.1213, 0.3986, 0.8549], ["O", 0.8323, 0.1854, 0.6498], ["Ti", 0.1946, 0.3335, 0.8798], ["O", 0.3868, 0.443, 0.871], ["O", 0.8686, 0.1988, 0.962], ["Ti", 0.7529, 0.6363, 0.8746], ["O", 0.8824, 0.3006, 0.9138], ["Ti", 0.5231, 0.6563, 0.7742], ["Al", 0.7937, 0.1227, 0.8252], ["Al", 0.1793, 0.0597, 0.8827], ["O", 0.6789, 0.8769, 0.6478], ["O", 0.4712, 0.3127, 0.7644], ["Al", 0.3284, 0.4867, 0.6639], ["O", 0.7023, 0.7258, 0.7955], ["O", 0.6406, 0.9957, 0.8059], ["N", 0.1908, 0.3416, 0.9597], ["Al", 0.8384, 0.8573, 0.7662], ["O", 0.4749, 0.547, 0.7404], ["O", 0.2006, 0.2853, 0.7591], ["Ti", 0.5921, 0.0962, 0.7848], ["Ti", 0.2044, 0.9444, 0.7815], ["O", 0.4204, 0.4993, 0.7981], ["O", 0.4743, 0.4686, 0.6512], ["O", 0.8179, 0.7102, 0.9627], ["N", 0.1289, 0.5569, 0.8002], ["O", 0.5207, 0.9811, 0.9605], ["Ti", 0.3019, 0.8244, 0.87], ["Al", 0.3602, 0.6109, 0.7255], ["O", 0.997, 0.6852, 0.7042], ["Ti", 0.0731, 0.3786, 0.7192], ["Al", 0.8756, 0.6118, 0.735], ["Al", 0.8352, 0.3372, 0.6663], ["O", 0.1551, 0.0241, 0.7491], ["O", 0.2774, 0.4754, 0.6994], ["Al", 0.7254, 0.9828, 0.7344], ["O", 0.1967, 0.1946, 0.9088], ["N", 0.3131, 0.1507, 0.6543], ["Al", 0.0046, 0.6781, 0.8305], ["O", 0.97, 0.505, 0.6508], ["O", 0.2, 0.4467, 0.9121], ["Ti", 0.587, 0.0554, 0.8838], ["O", 0.9807, 0.0455, 0.6509], ["O", 0.3641, 0.1864, 0.8686], ["N", 0.4531, 0.9575, 0.6541], ["O", 0.9422, 0.9369, 0.7997], ["Ti", 0.1131, 0.8775, 0.7206], ["O", 0.1062, 0.8252, 0.8088], ["O", 0.9708, 0.2117, 0.8108], ["O", 0.6697, 0.8192, 0.751], ["Ti", 0.3732, 0.0763, 0.8368], ["Al", 0.5344, 0.4216, 0.7334], ["Ti", 0.0386, 0.1031, 0.8209], ["Al", 0.1412, 0.151, 0.6721], ["Ti", 0.7185, 0.3378, 0.8376], ["O", 0.0301, 0.4944, 0.9605], ["Al", 0.8207, 0.0295, 0.6648], ["O", 0.6492, 0.8194, 0.9576], ["O", 0.4547, 0.7636, 0.7049], ["O", 0.3888, 0.022, 0.7946], ["Ti", 0.3363, 0.3169, 0.7845], ["Ti", 0.9516, 0.4169, 0.7841], ["O", 0.7193, 0.9885, 0.6962], ["Al", 0.9834, 0.6654, 0.666], ["O", 0.4915, 0.6555, 0.9141], ["O", 0.8729, 0.4995, 0.8249], ["N", 0.6639, 0.3237, 0.6551], ["O", 0.5103, 0.3873, 0.9165], ["Al", 0.485, 0.3547, 0.8799], ["O", 0.7366, 0.191, 0.8557], ["O", 0.504, 0.5339, 0.9605], ["O", 0.8496, 0.6793, 0.6506], ["Al", 0.4685, 0.6318, 0.8746], ["O", 0.9261, 0.5315, 0.7619], ["O", 0.3809, 0.6591, 0.6497], ["Ti", 0.0332, 0.3634, 0.9402]]}, "definitions": "The barrier for holes is the channel's valence edge less the insulator's, and that for electrons is the insulator's conduction edge less the channel's. By our own rule, the glass's valence edge passes over one filled level for every 20 anions, which in oxides usually puts it 0.2 to 0.7 eV under the highest, and with nitrogen can put it further. Its conduction edge passes over up to as many empty levels that are spread over fewer than ten atoms.", "run_times": ["r²SCAN and HSE06 on the channel's crystal (4 atoms): 11 s on 16 vCPUs (Intel Xeon).", "melt, quench and vibrations of the glass with PET-MAD, 6 runs (112 atoms): 2,227 to 2,305 s each on 4 vCPUs (AMD EPYC).", "r²SCAN relaxation of the glass in the DFT code, 6 runs (112 atoms): 220 to 938 s each on 16 vCPUs (AMD EPYC).", "levels of the glass in the DFT code, once with HSE06 and twice with dielectric-dependent PBE0, 6 runs (112 atoms): 280 to 652 s each on 16 vCPUs (AMD EPYC).", "melt and quench of the insulator on the channel with PET-MAD, 10 runs (294 atoms): 1,378 to 2,989 s each on 16 vCPUs (AMD EPYC).", "r²SCAN relaxation of the stack in the DFT code, 10 runs (384 atoms): 382 to 1,257 s each on 16 vCPUs (AMD EPYC, Intel Xeon)."]}